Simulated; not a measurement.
{"formula": "Zr5Pt", "space_group": "Cmmm", "property": "orbital make-up of the electronic states", "method": {"name": "r²SCAN, with Löwdin's projections of the states", "program": "our DFT code", "known_error": "In our tests on 61 crystals, our DFT code and VASP agreed within 0.05 eV on a centre and 1 point on a share nine times in ten, but another choice of orbitals often changes a share by 10 to 60% of itself, and typically moves a centre by 0.1 eV, or by 0.3 for an early metal's d and 0.7 for a metal's p."}, "notes": ["Our DFT code projects the states on free atoms' orbitals, made orthogonal by Löwdin's method, and our own script averages over energy, so counts and shares are approximate.", "A shell's centre is the mean energy of the middle 80% of its filled states, over all its element's atoms, and its marks are the means around their 10% and 90% points. Its count includes its share of the bonds, so a formally empty shell has one too.", "Energies are from the Fermi level, and states are counted down to −12 eV, or −17 for Zr 4d. A shell may have gaps between its marks, so its centre is a mean and needn't be a level. Weight in a distant band can pull a mark far out, and the centre too.", "Densities of states are of both spins, and are converged to about 5%, except beside narrow peaks and in dips. Those at the Fermi level are averaged over about 0.1 eV, so beside a steep edge they take in its tail.", "The rest of the states lies in shells that aren't named, such as most elements' outer s, or in no orbital, as between the atoms. Most metals' empty p shells aren't projected on, so their neighbours' counts and shares take in part of that weight.", "These states are calculated without spin–orbit coupling, which would split Pt 5d."], "caution": "The crystal's structure or ground state is in some doubt; see the notes after the results.", "structure": {"cell": {"a": 4.751, "b": 14.827, "c": 3.628}, "sites": [["Zr", "2a", 0, 0, 0], ["Zr", "4i", 0, 0.3512, 0], ["Zr", "4j", 0, 0.1774, 0.5], ["Pt", "2c", 0.5, 0, 0.5]], "relaxed_in": "r²SCAN", "starting_structure": "a calculated one from the Alexandria database"}, "values": {"filled_shells": {"Zr 4d": {"electrons_per_atom": 3.1, "centre_eV": -1.54, "lower_mark_eV": -3.9, "upper_mark_eV": -0.3}, "Pt 5d": {"electrons_per_atom": 8.9, "centre_eV": -4.04, "lower_mark_eV": -4.6, "upper_mark_eV": -2.6}}, "states_at_the_fermi_level_per_eV_per_atom": 0.86, "mean_states_per_eV_per_atom_in_ranges_from_the_fermi_level": {"−1.5 to 0 eV": 1.07, "−0.3 to 0 eV": 1.0, "0 to 0.3 eV": 0.93, "0 to 1.5 eV": 1.11}, "shares_at_the_fermi_level_percent": {"Zr 4d": 82, "Pt 5d": 3, "the rest": 14}, "states_at_the_fermi_level_per_eV_per_atom_of_its_element": {"Zr 4d": 0.85, "Pt 5d": 0.18}}, "ground_state": {"method": "r²SCAN", "program": "our DFT code", "energy_above_hull_meV_per_atom": 86, "magnetic_order": "none"}, "notes_on_the_results": {"notes": ["Within 1.5 eV of the Fermi level the density of states, per eV and atom and averaged over about 0.1 eV, is highest (1.70) at +0.70 eV. It stays above half of that from −1.88 to +1.13 eV, which reaches beyond those 1.5 eV. Within 1.5 eV of the Fermi level it is lowest (0.66) at +1.35 eV.", "The remaining notes are on the crystal's structure and ground state.", "Another structure of this formula, one from Alexandria in space group P4/mmm, lies 13 meV per atom below the crystal."]}, "run_times": {"this_property": ["Our DFT code, r²SCAN single point with density of states (6 atoms, 640 k-points, 4,050-point k-mesh for the density of states): 42 s on 16 vCPUs (Intel Xeon)."]}}